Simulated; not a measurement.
{"formula": "Rb2NbBr4Cl2", "space_group": "I4/mmm", "property": "magnetic ground state among collinear orders", "method": {"name": "r²SCAN+rVV10", "program": "dft", "known_error": "On insulators without a U in our tests, it told rightly whether a magnet has a net moment or is an antiferromagnet in 124 of 135, missed measured ordered moments by 0.4 μB on average, and gave an order to 9 of 22 that really have none. Its competing phases and elements may have used any of our builds. Put on one zero, their energies agreed within 0.13 meV per atom in nine of ten, but about one magnetic run in fifty ended in another state."}, "notes": ["The moments are spins alone, and a site's is that within a sphere whose radius is about 0.4 of its atom's shortest bond. That holds only a third to three quarters of a 4d or 5d ion's spin.", "Without a U, the gap in r²SCAN+rVV10 of a compound with moments on an open d shell can be several times too narrow."], "caution": "Some of these results are doubtful; see the notes after them.", "structure": {"cell": {"a": 7.587, "c": 9.614}, "sites": [["Rb", "4d", 0, 0.5, 0.25], ["Nb", "2a", 0, 0, 0], ["Br", "8h", 0.2432, 0.2432, 0], ["Cl", "4e", 0, 0, 0.2462]], "relaxed_in": "r²SCAN+rVV10", "starting_structure": "a calculated one from the Alexandria database"}, "values": {"magnetic_order": "antiferromagnetic", "kind_of_order_is_decided_in_this_method": true, "net_moment_μB_per_formula_unit": 0.0, "site_moments_μB": {"Nb": [0.61, -0.61]}, "list_of_orders": [{"order": "the ground state's order (spins opposed in half of the Nb–Nb pairs at 7.20 Å)", "energy_meV_per_magnetic_atom": -5.6}, {"order": "parallel spins", "energy_meV_per_magnetic_atom": 0}, {"order": "spins opposed in all of the Nb–Nb pairs at 7.20 Å", "energy_meV_per_magnetic_atom": 0.2}, {"order": "no moments", "energy_meV_per_magnetic_atom": 385}]}, "ground_state": {"method": "r²SCAN+rVV10", "program": "dft", "energy_above_hull_meV_per_atom": 0}, "notes_on_the_results": {"notes": ["By their coarse meshes of k-points, the list's energies can be several meV off.", "Spins are opposed in half of the Nb–Nb pairs at 7.20 Å and in all at 7.59 Å. The spins form alternating (110) layers, 5.4 Å apart. With its spins parallel, the net moment is 1.00 μB per formula unit, which counts the spin outside the spheres too.", "This is the lowest state found from four collinear starts. The list's distances and energies, per Nb, are from rougher runs with fewer k-points, on the structure relaxed from parallel spins. With the full k-points, and relaxed only where that promised a gain, this state lies 5.5 meV per Nb below parallel spins. Relaxing this order promised next to no gain, so its structure is the one to which the parallel start relaxed. In the list, the state at +385 is a metal."]}}